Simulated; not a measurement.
{"formula": "Li7Nb12O24", "space_group": "P-1", "property": "magnetic moments under pressure", "method": {"name": "r²SCAN, from cells of slightly less and more volume with the shape and atoms relaxed, at 0 K", "program": "dft", "known_error": "In our tests of r²SCAN on three strongly magnetic metals, the net moment's fall with pressure was within 12% of the measured one in two of them, but three times too small in YFe₂, and in 29 crystals whose d ln m/d ln V was 1 or more, another meta-GGA found no magnetic order in half, and typically differed by a factor of two in the rest."}, "notes": ["The remaining notes are on the crystal's structure and ground state.", "Without a U, r²SCAN can turn an insulating oxide or halide with moments into a metal.", "r²SCAN can give a metal moments that are too large, or that the real one lacks, and can choose the wrong order."], "caution": "The crystal's structure or ground state is in some doubt; see the notes after the results.", "values": {"log_moment_slope_with_log_volume": 0.19, "hydrostatic_bulk_modulus_GPa": 98.3}, "structure": {"cell": {"a": 5.083, "b": 8.796, "c": 10.859, "alpha": 82.25, "beta": 76.83, "gamma": 90}, "sites": [["Li", "1a", 0, 0, 0], ["Li", "2i", 0.0011, 0.3344, 0.999], ["Li", "2i", 0.2593, 0.0833, 0.4998], ["Li", "2i", 0.2597, 0.4169, 0.4996], ["Nb", "2i", 0.0391, 0.13, 0.2532], ["Nb", "2i", 0.0383, 0.4526, 0.2533], ["Nb", "2i", 0.0446, 0.7908, 0.2528], ["Nb", "2i", 0.4546, 0.708, 0.7521], ["Nb", "2i", 0.4696, 0.0425, 0.7534], ["Nb", "2i", 0.4691, 0.3729, 0.7532], ["O", "2i", 0.142, 0.6009, 0.3717], ["O", "2i", 0.1417, 0.942, 0.3715], ["O", "2i", 0.1603, 0.2713, 0.3726], ["O", "2i", 0.2221, 0.1883, 0.8696], ["O", "2i", 0.2253, 0.5192, 0.87], ["O", "2i", 0.2251, 0.8578, 0.8699], ["O", "2i", 0.2479, 0.6437, 0.1354], ["O", "2i", 0.2473, 0.9778, 0.1354], ["O", "2i", 0.2555, 0.3109, 0.135], ["O", "2i", 0.3437, 0.2278, 0.6317], ["O", "2i", 0.3592, 0.5543, 0.6305], ["O", "2i", 0.3588, 0.9026, 0.6306]], "relaxed_in": "r²SCAN", "starting_structure": "a calculated one from the Materials Project"}, "ground_state": {"method": "r²SCAN", "program": "dft", "energy_above_hull_meV_per_atom": 75, "magnetic_order": "ferromagnetic", "kind_of_order_is_decided_in_this_method": false}, "notes_on_the_results": {"notes": ["With 2% less and more volume (steps of 0.02 in ln V), and the shape and atoms relaxed, in the same magnetic order, the pressure changes by +2.08 and −1.85 GPa, which is a bulk modulus of 98.3 GPa. Each 1% of volume changes a by 0.14%, b by 0.15% and c by 0.67%, and the angles too.", "The integral of the spin density's size, which is 0.07 μB per atom, changes by −0.43% when squeezed and by +0.34% when stretched, so d ln m/d ln V is 0.19. The net moment changes by +0.002 and −0.003 μB per formula unit.", "The remaining notes are on the crystal's structure and ground state.", "The magnetic order is undecided, since the lowest states are too close to rank with confidence.", "The ground state's Fermi level lies about 1.4 eV below a gap of about 0.8 eV, with 5 holes between them for every 43 atoms."]}, "run_times": {"this_property": ["r²SCAN relaxation in a fixed cell, 9 runs (43 atoms, 192 k-points, spin-polarised): from 5.6 min to 17 min (both of those: 8 steps) on 16 vCPUs, summing to 1.7 h."]}}